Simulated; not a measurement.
{"formula": "Ge3N4", "space_group": "P31c", "property": "refractive index and optical absorption", "method": {"name": "r²SCAN by independent particles, moved to HSE06's gap, without excitons, local fields, phonons or spin–orbit coupling", "program": "dft", "known_error": "In our tests on 54 crystals with direct gaps over 1.2 eV, it missed the refractive index measured below the gap by 3% on average, while Abbe numbers were about a quarter too high, and absorption near the edge was often only half the measured."}, "notes": ["The onsets share the error of HSE06's gap. In our tests on 150 semiconductors to which it gave 1 to 4 eV, HSE06 missed the measured gap by 0.3 eV on average, and was up to about 1 eV too narrow in ionic ones.", "The remaining notes are on the crystal's structure and ground state.", "The gap in r²SCAN is typically 20 to 30% too narrow, by our tests."], "values": {"refractive_index_at_long_wavelengths": 2.09, "electronic_permittivity": 4.37, "refractive_index_at_589_nm": 2.14, "refractive_index_at_589_nm_by_polarisation": {"across c": 2.14, "along c": 2.13}, "birefringence_at_long_wavelengths": 0.007, "birefringence_at_589_nm": 0.008, "abbe_number": 35, "onset_of_direct_absorption_at_1_per_μm_eV": 4.36, "onset_above_band_gap_eV": 0.56, "onset_of_direct_absorption_at_10_per_μm_eV": 5.47, "direct_absorption_at_589_nm_per_μm": 0, "efficiency_of_an_ideal_solar_cell_0.5_μm_thick_by_direct_absorption_percent": 0.0}, "measured": ["Measured on Ge3N4 (Fd-3m): refractive index 2.4 (Brillouin scattering combined with laser ultrasonics)."], "structure": {"cell": {"a": 8.215, "c": 5.939}, "sites": [["Ge", "6c", 0.0823, 0.5115, 0], ["Ge", "6c", 0.0859, 0.8326, 0.2963], ["N", "2a", 0, 0, 0.2971], ["N", "2b", "1/3", "2/3", 0.9391], ["N", "6c", 0.0032, 0.6835, 0.0427], ["N", "6c", 0.0447, 0.3885, 0.2722]], "relaxed_in": "r²SCAN", "starting_structure": "a calculated one from the Materials Project"}, "ground_state": {"method": "r²SCAN", "program": "dft", "energy_above_hull_meV_per_atom": 0, "magnetic_order": "none"}, "notes_on_the_results": {"notes": ["Every transition is moved up by 1.03 eV, which makes the least direct gap 3.84 eV, as in HSE06. The band gap in HSE06 is 3.80 eV, and without phonons nothing is absorbed between the two.", "The transition across r²SCAN's least direct gap, at Γ, is weak: its Kane energy 2|p|²/m is 0.91 eV, as a mean over polarisations (0.00 across c and 2.7 along c). The first transition at that point whose mean Kane energy is 1 eV or more lies 0.60 eV higher.", "Direct absorption that is under 1 per μm, but can still matter in a thick piece, begins at the least direct gap of 3.84 eV.", "Some polarisation reaches 1 per μm at 3.90 eV, and at 4.51 eV all of them do, a spread of 0.61 eV. By axis, it is first reached at 4.51 eV across c and 3.90 eV along c.", "Up to 11 eV, the mean ε₂, smoothed, has a peak of 6.6 at 10.0 eV."]}, "run_times": {"this_property": ["HSE06 single point with band energies (28 atoms, 36 k-points, bands at 1 k-point): 63 s on 16 vCPUs (AMD EPYC).", "r²SCAN single point with independent-particle optics, 2 runs (28 atoms, 80 k-points): 32 s (1 k-point for the optics, 43 empty bands) and 16 min (78 empty bands) on 4 vCPUs (Intel Xeon 6975P-C).", "Together these used 82 vCPU-minutes."]}}